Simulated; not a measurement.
{"formula": "Li2MnGeBr6", "space_group": "R3", "property": "electric field gradients and quadrupole couplings", "method": {"name": "r²SCAN+U+rVV10 (U = 1.7 eV on Mn)", "program": "dft", "known_error": "In our tests on 74 crystals, none a known magnet or with a U, 83 quadrupole couplings lay typically 10% from the measured ones, but small ones can be far off, and in four salts with nearly degenerate d orbitals Fe's Mössbauer splittings were mostly 1.6 to 3 times too large."}, "notes": ["The gradients are for atoms at rest. Vzz is the tensor's principal value of largest size. A coupling is the size of eQVzz/h, for the isotope's tabulated quadrupole moment Q (Stone, IAEA, INDC(NDS)-0833, 2021). A site's number counts its element's sites in the structure's order.", "The gradients are those of the magnetic state, whose order, uneven filling of the orbitals or slight distortion can give a site a gradient or an asymmetry that the structure's symmetry forbids. Where it makes a site's atoms differ, the largest is given. An NQR line leaves out the hyperfine field of that order, which would split it.", "The remaining notes are on the crystal's structure and ground state.", "In our tests on five chlorides and bromides, the gap in r²SCAN with a U was up to 1.5 eV too narrow.", "r²SCAN+U+rVV10 can choose the wrong magnetic order, or give one to a crystal that really has none."], "values": {"sites": {"Li1": {"Vzz_1e21_V_per_m2": 0.009, "asymmetry": 0.0, "isotope": "7Li", "quadrupole_coupling_size_MHz": 0.0087, "highest_NQR_line_MHz": 0.0044}, "Li2": {"Vzz_1e21_V_per_m2": 0.0}, "Mn": {"Vzz_1e21_V_per_m2": 0.185, "asymmetry": 0.01, "isotope": "55Mn", "quadrupole_coupling_size_MHz": 1.48, "highest_NQR_line_MHz": 0.444}, "Ge": {"Vzz_1e21_V_per_m2": 0.26, "asymmetry": 0.15, "isotope": "73Ge", "quadrupole_coupling_size_MHz": 1.24, "highest_NQR_line_MHz": 0.206}, "Br1": {"Vzz_1e21_V_per_m2": 18.2, "asymmetry": 0.51, "Vzz_axis": "at 65° to its shortest bond (to Li)", "isotope": "79Br", "quadrupole_coupling_size_MHz": 136, "highest_NQR_line_MHz": 71.0}, "Br2": {"Vzz_1e21_V_per_m2": 16.9, "asymmetry": 0.61, "Vzz_axis": "at 22° to its shortest bond (to Mn)", "isotope": "79Br", "quadrupole_coupling_size_MHz": 126, "highest_NQR_line_MHz": 67.0}}}, "structure": {"cell": {"a": 6.778, "c": 18.763}, "sites": [["Li", "3a", 0, 0, 0], ["Li", "3a", 0, 0, 0.4969], ["Mn", "3a", 0, 0, 0.686], ["Ge", "3a", 0, 0, 0.1872], ["Br", "9b", 0.0105, 0.693, 0.5939], ["Br", "9b", 0.0087, 0.3427, 0.7574]], "relaxed_in": "r²SCAN+U+rVV10 (U = 1.7 eV on Mn)", "starting_structure": "a calculated one from the Alexandria database"}, "ground_state": {"method": "r²SCAN+U+rVV10", "program": "dft", "energy_above_hull_meV_per_atom": 32, "magnetic_order": "antiferromagnetic"}, "notes_on_the_results": {"notes": ["By Löwdin's projections, Br1's p orbital along the axis of Vzz holds 1.71 electrons, and the two across it 1.91 each on average; Br2's p orbital along the axis of Vzz holds 1.75 electrons, and the two across it 1.90 each on average. These counts move charge from anions to cations, so they compare only between sites with like neighbours, and to about 0.03 electron. In our tests an imbalance of under 0.2 electron followed the gradient poorly.", "At Li2, Vzz is under 0.005 in size, and is counted as zero."]}, "run_times": {"this_property": ["r²SCAN+U+rVV10 single point with electric field gradients (20 atoms, 100 k-points, spin-polarised): 1.9 min on 16 vCPUs (Intel Xeon).", "r²SCAN+U+rVV10 single point (20 atoms, 100 k-points, spin-polarised): 1.9 min on 16 vCPUs (Intel Xeon).", "Together these used 60 vCPU-minutes."]}}